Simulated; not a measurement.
{"formula": "Ba2HfSe3S", "space_group": "Immm", "property": "band gap under pressure", "method": {"name": "r²SCAN+rVV10, from cells of slightly less and more volume with the shape and atoms relaxed, at 0 K", "program": "dft", "known_error": "In our tests of r²SCAN on nine mostly stiff crystals without moments, the gap's dE/d ln V was on average 1.0 eV from the measured one and its dE/dP 7 meV per GPa, though a soft crystal's error per GPa can be many times that."}, "notes": ["The slopes leave out spin–orbit coupling, which can change them."], "caution": "The crystal's structure or ground state is in some doubt; see the notes after the results.", "structure": {"cell": {"a": 4.93, "b": 5.135, "c": 16.386}, "sites": [["Ba", "4i", 0, 0, 0.3592], ["Hf", "2a", 0, 0, 0], ["Se", "2d", 0.5, 0, 0.5], ["Se", "4i", 0, 0, 0.1641], ["S", "2b", 0, 0.5, 0.5]], "relaxed_in": "r²SCAN+rVV10", "starting_structure": "a calculated one from the Alexandria database"}, "values": {"gap_slope_with_pressure_meV_per_GPa": -30.2, "gap_slope_with_log_volume_eV": 1.73, "least_direct_gap_slope_with_log_volume_eV": 2.77, "hydrostatic_bulk_modulus_GPa": 57.2}, "ground_state": {"method": "r²SCAN+rVV10", "program": "dft", "energy_above_hull_meV_per_atom": 24, "band_gap_eV": 0.93, "band_gap_with_spin_orbit_eV": 0.85, "magnetic_order": "none"}, "notes_on_the_results": {"notes": ["With 2% less and more volume (steps of 0.02 in ln V), and the shape and atoms relaxed, the pressure changes by +1.20 and −1.09 GPa, which is a bulk modulus of 57.2 GPa. Each 1% of volume changes a by 0.29%, b by 0.33% and c by 0.37%.", "The r²SCAN+rVV10 gap changes by −36 meV when squeezed and by +33 meV when stretched, so dE/d ln V is 1.73 eV and dE/dP is −30.2 meV per GPa.", "The least direct gap changes by −57 meV when squeezed and by +53 meV when stretched, so its dE/d ln V is 2.77 eV and its dE/dP is −48.4 meV per GPa.", "The remaining notes are on the crystal's structure and ground state.", "At its size, the gap in r²SCAN+rVV10 is typically 20 to 40% too narrow, by our tests, and can be under half the real one."]}, "run_times": {"this_property": ["r²SCAN+rVV10 relaxation in a fixed cell, 6 runs (7 atoms, 192 k-points): from 7 s (1 step) to 15 s (4 steps) on 16 vCPUs (AMD EPYC), summing to 71 s.", "r²SCAN+rVV10 single point with band energies, 3 runs (7 atoms, 144 k-points, bands at 45 k-points): 19 s each on 4 vCPUs (AMD EPYC), summing to 57 s.", "Together these used 23 vCPU-minutes."]}}